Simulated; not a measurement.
{"material": "amorphous Zn₃₆Sn₃₀Ga₂₉In₅ oxide", "family": "amorphous oxide semiconductors", "design": {"base": "Zn", "second": "Sn", "second_percent": 30, "third": "In", "third_percent": 5, "fourth": "Ga", "fourth_percent": 29}, "nominal_atomic_percent": {"Ga": 11.74, "In": 2.02, "O": 59.51, "Sn": 12.15, "Zn": 14.57}, "method": "One cell of this glass, which learned potentials quenched from the melt and DFT then relaxed. One cell's values scatter about the glass's. Springs kept the hot anions from pairing. So fast a quench leaves more disorder than a real glass has, and the composition may really crystallise or unmix. VASP then calculated the cells in r²SCAN+rVV10 at one k-point, without spin. A cell counts as relaxed if no force is over 0.15 eV/Å. A learned potential proposes how the ions follow a strain or a field, and directions in which it slides are pinned. That can leave one cell's modulus a fifth too high. The moduli are Voigt's averages, an upper bound. Neighbours are counted within 1.32 times the cation's usual distance to its three nearest anions, and their means are over the cations. The mean bond length averages each kind of bond's median. The formation energy is from the elements' crystals and molecules, whose runs had their own cutoff and k-meshes, with no correction. The electrons' responses are plain r²SCAN's. The spectrum is of independent electrons on a finer mesh, with the empty bands raised by HSE06's shift. Tauc's line is fitted where α is 30,000 to 200,000 per cm, and no gap is given where it ends well below the cells' lowest transitions. The index is at 633 nm, from ε∞ in a finite field, with that spectrum's dispersion.", "check_against_measurements": {"summary": "Against measurements on dense films and bulk glasses of oxides and oxynitrides, this method's mean error, and its root-mean-square error in a change, were: density 1% low and 5% (45 cases); Young's modulus 18% low and 21% (29 cases); index 1% high and 3% (34 cases); dielectric constant κ 3% low and 37% (76 cases); Tauc gap 13% low and 23% (31 cases, and 1 with no value). Over amorphous materials of all sorts, they were 1% high and 2% for 50 bond lengths, and 1% high and 13% for 53 coordination numbers. No formation energy or thermal conductivity was compared.", "properties": {"density": {"bar": "met", "least_change_taken_as_resolved": "12%"}, "Young's modulus": {"bar": "missed, with an error in a change of 21% (23% among films), against a bar of 11% and 64% for predicting no change", "least_change_taken_as_resolved": "26%"}, "refractive index": {"bar": "missed, with an error in a change of 4.1% among films, against a bar of 3.5% and 19% for predicting no change", "least_change_taken_as_resolved": "7%"}, "dielectric constant κ": {"bar": "missed, with an error in a change of 37% (45% among films), against a bar of 15% and 90% for predicting no change", "least_change_taken_as_resolved": "57%"}, "mean bond length": {"bar": "missed, with an error in a change of 2.7% among films, against a bar of 2% and 22% for predicting no change", "least_change_taken_as_resolved": "4%"}, "mean coordination number": {"bar": "missed, with an error in a change of 13% (15% among films), against a bar of 10% and 69% for predicting no change", "least_change_taken_as_resolved": "17%"}}}, "atoms_in_the_cell": {"Ga": 12, "In": 2, "O": 60, "Sn": 12, "Zn": 15}, "density_g_per_cm3": 6.02, "youngs_modulus_gpa": 117.492, "mean_coordination": 4.902, "mean_bond_length_angstrom": 2.005, "formation_energy_ev_per_atom": -1.766, "bulk_modulus_gpa": 121.403, "shear_modulus_gpa": 43.883, "failures": [], "structure_from_the_learned_potential": {"cubic_cell_side_angstrom": 10.707, "positions_angstrom": {"Ga": [[1.795, 4.395, 5.929], [5.381, 5.866, 3.333], [0.245, 5.7, 0.789], [7.591, 5.324, 6.564], [3.753, 9.68, 8.685], [6.192, 4.97, 9.524], [1.033, 3.536, 9.226], [7.981, 6.416, 1.159], [8.273, 2.401, 9.853], [6.978, 8.984, 2.472], [2.047, 9.242, 0.285], [9.672, 3.529, 7.25]], "In": [[3.672, 2.506, 4.243], [9.23, 8.797, 10.121]], "O": [[1.858, 1.891, 8.704], [9.634, 7.894, 4.182], [0.075, 10.222, 3.193], [8.998, 10.032, 6.154], [7.965, 10.555, 3.003], [0.879, 6.808, 2.113], [9.622, 10.599, 9.249], [9.937, 2.854, 9.206], [5.508, 4.285, 2.315], [1.322, 10.673, 5.947], [1.888, 9.76, 9.08], [6.045, 4.811, 7.663], [0.231, 1.203, 0.827], [7.264, 3.863, 10.534], [8.718, 4.179, 5.425], [6.148, 9.968, 6.672], [2.598, 9.083, 2.196], [4.32, 6.959, 4.475], [1.76, 8.06, 4.617], [6.179, 5.002, 4.976], [8.719, 4.948, 7.99], [7.965, 2.988, 2.961], [6.681, 6.991, 2.574], [7.907, 6.976, 5.966], [4.367, 5.381, 10.041], [7.902, 1.423, 0.676], [8.475, 8.386, 1.428], [5.416, 9.161, 1.49], [0.522, 5.093, 4.694], [0.18, 7.491, 7.217], [0.245, 8.978, 0.565], [9.456, 6.446, 10.66], [9.674, 1.9, 6.527], [0.979, 5.42, 9.772], [5.388, 7.333, 6.861], [3.927, 10.055, 4.267], [7.383, 1.681, 8.344], [0.68, 4.216, 7.446], [6.458, 8.94, 4.305], [0.025, 4.102, 1.676], [4.249, 1.896, 6.204], [10.521, 2.242, 3.426], [3.373, 9.131, 6.952], [2.773, 3.634, 2.61], [2.475, 1.05, 3.039], [4.45, 0.691, 8.624], [3.517, 4.466, 5.065], [5.247, 1.461, 2.803], [3.24, 0.067, 0.376], [2.225, 3.29, 0.1], [6.86, 1.563, 5.509], [4.866, 2.692, 0.291], [1.812, 2.577, 5.438], [2.865, 5.648, 7.254], [8.29, 8.0, 8.525], [4.015, 6.299, 1.872], [5.146, 8.693, 9.411], [6.602, 6.55, 10.58], [2.895, 7.651, 10.408], [8.829, 5.696, 2.67]], "Sn": [[7.542, 10.488, 4.961], [9.745, 4.146, 3.536], [4.768, 8.714, 5.527], [10.385, 8.419, 2.442], [1.848, 9.992, 4.106], [1.283, 2.469, 1.886], [4.091, 10.597, 2.196], [4.61, 5.591, 6.284], [6.516, 2.627, 1.557], [5.784, 1.204, 7.239], [3.85, 4.294, 1.036], [4.813, 7.48, 0.304]], "Zn": [[1.412, 9.014, 7.16], [0.584, 0.695, 9.656], [2.647, 7.19, 3.067], [3.475, 1.706, 9.997], [9.358, 0.981, 2.093], [10.091, 6.181, 8.6], [9.116, 8.232, 6.735], [6.504, 8.327, 8.079], [8.967, 0.567, 7.644], [2.662, 6.227, 9.049], [7.105, 3.243, 4.661], [0.31, 6.932, 5.238], [2.459, 1.414, 6.918], [8.024, 6.828, 4.104], [0.193, 1.484, 5.191]]}}, "structure_relaxed_by_dft": {"cubic_cell_side_angstrom": 10.692, "positions_angstrom": {"Ga": [[1.79, 4.389, 5.904], [5.363, 5.853, 3.325], [0.257, 5.69, 0.786], [7.572, 5.312, 6.565], [3.744, 9.678, 8.691], [6.194, 4.952, 9.508], [1.044, 3.544, 9.197], [7.968, 6.388, 1.149], [8.285, 2.376, 9.851], [6.961, 8.968, 2.472], [2.031, 9.229, 0.286], [9.644, 3.527, 7.242]], "In": [[3.674, 2.495, 4.234], [9.197, 8.814, 10.119]], "O": [[1.87, 1.897, 8.677], [9.605, 7.89, 4.179], [0.074, 10.203, 3.189], [9.016, 10.02, 6.13], [7.948, 10.547, 2.997], [0.891, 6.807, 2.11], [9.55, 10.644, 9.294], [9.943, 2.853, 9.199], [5.498, 4.273, 2.303], [1.321, 10.652, 5.938], [1.861, 9.757, 9.06], [6.018, 4.77, 7.645], [0.249, 1.183, 0.821], [7.279, 3.863, 10.543], [8.718, 4.172, 5.433], [6.152, 9.959, 6.678], [2.596, 9.063, 2.194], [4.313, 6.958, 4.475], [1.762, 8.044, 4.628], [6.177, 4.997, 4.962], [8.687, 4.947, 8.007], [7.95, 3.009, 2.965], [6.666, 6.974, 2.567], [7.878, 6.971, 5.967], [4.363, 5.373, 10.02], [7.889, 1.404, 0.689], [8.457, 8.381, 1.424], [5.395, 9.141, 1.49], [0.517, 5.088, 4.667], [0.177, 7.474, 7.209], [0.23, 8.961, 0.558], [9.451, 6.446, 10.643], [9.66, 1.891, 6.52], [0.992, 5.422, 9.756], [5.367, 7.316, 6.873], [3.931, 10.046, 4.261], [7.38, 1.72, 8.318], [0.668, 4.227, 7.424], [6.454, 8.92, 4.313], [0.027, 4.09, 1.674], [4.25, 1.905, 6.195], [10.505, 2.227, 3.416], [3.372, 9.138, 6.943], [2.777, 3.616, 2.603], [2.472, 1.04, 3.029], [4.464, 0.697, 8.623], [3.52, 4.468, 5.024], [5.244, 1.457, 2.787], [3.244, 0.065, 0.363], [2.221, 3.293, 0.097], [6.852, 1.559, 5.497], [4.87, 2.695, 0.28], [1.812, 2.567, 5.419], [2.861, 5.622, 7.239], [8.291, 7.999, 8.518], [3.998, 6.285, 1.862], [5.144, 8.687, 9.409], [6.592, 6.54, 10.555], [2.89, 7.647, 10.381], [8.828, 5.694, 2.667]], "Sn": [[7.544, 10.474, 4.955], [9.725, 4.129, 3.529], [4.767, 8.707, 5.531], [10.361, 8.402, 2.437], [1.85, 9.971, 4.101], [1.282, 2.458, 1.884], [4.083, 10.582, 2.189], [4.6, 5.581, 6.267], [6.516, 2.627, 1.556], [5.782, 1.215, 7.233], [3.841, 4.287, 1.027], [4.805, 7.467, 0.303]], "Zn": [[1.409, 8.993, 7.152], [0.581, 0.704, 9.629], [2.64, 7.161, 3.076], [3.471, 1.716, 9.974], [9.365, 0.953, 2.089], [10.069, 6.187, 8.6], [9.101, 8.22, 6.72], [6.5, 8.322, 8.079], [8.956, 0.55, 7.635], [2.661, 6.23, 9.024], [7.087, 3.241, 4.666], [0.298, 6.92, 5.233], [2.458, 1.404, 6.901], [8.004, 6.81, 4.105], [0.187, 1.463, 5.182]]}}, "run_times": ["melt and quench on the learned potential PET-MAD-S 1.6 (with VASP's single points, to correct its pressure), 6 runs (99 to 104 atoms): 2,292 to 4,951 s each on 16 vCPUs (AMD EPYC, Intel Xeon).", "r²SCAN+rVV10 relaxation in VASP, 6 runs (99 to 104 atoms): 715 to 6,213 s each on 16 vCPUs (AMD EPYC, Intel Xeon).", "r²SCAN response to a field in VASP, 4 runs (99 to 104 atoms): 1,373 to 3,421 s each on 16 vCPUs (AMD EPYC, Intel Xeon).", "r²SCAN+rVV10 force constants in VASP, 4 runs (99 to 104 atoms): 1,337 to 2,428 s each on 16 vCPUs (AMD EPYC, Intel Xeon).", "r²SCAN+rVV10 elastic constants in VASP, 6 runs (99 to 104 atoms): 2,239 to 7,516 s each on 16 vCPUs (AMD EPYC, Intel Xeon).", "HSE06 levels in VASP, 4 runs (99 to 104 atoms): 239 to 356 s each on 16 vCPUs (AMD EPYC, Intel Xeon).", "r²SCAN optical spectrum in VASP, 4 runs (99 to 104 atoms): 1,481 to 3,684 s each on 16 vCPUs (AMD EPYC, Intel Xeon)."]}